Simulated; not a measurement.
{"formula": "MgAg4Ga4", "space_group": "C2/m", "property": "orbital make-up of the electronic states", "method": {"name": "r²SCAN, with Löwdin's projections of the states", "program": "our DFT code", "known_error": "In our tests on 61 crystals, our DFT code and VASP agreed within 0.05 eV on a centre and 1 point on a share nine times in ten, but another choice of orbitals often changes a share by 10 to 60% of itself, and typically moves a centre by 0.1 eV, or by 0.3 for an early metal's d and 0.7 for a metal's p."}, "notes": ["Our DFT code projects the states on free atoms' orbitals, made orthogonal by Löwdin's method, and our own script averages over energy, so counts and shares are approximate.", "A shell's centre is the mean energy of the middle 80% of its filled states, over all its element's atoms, and its marks are the means around their 10% and 90% points. Its count includes its share of the bonds, so a formally empty shell has one too.", "Energies are from the Fermi level, and states are counted down to −12 eV, or −17 for Ga 4s and Ga 4p. A shell may have gaps between its marks, so its centre is a mean and needn't be a level. Weight in a distant band can pull a mark far out, and the centre too.", "Densities of states are of both spins, and are converged to about 5%, except beside narrow peaks and in dips. Those at the Fermi level are averaged over about 0.1 eV, so beside a steep edge they take in its tail.", "The rest of the states lies in shells that aren't named, such as most elements' outer s, or in no orbital, as between the atoms. Most metals' empty p shells aren't projected on, so their neighbours' counts and shares take in part of that weight."], "structure": {"cell": {"a": 9.088, "b": 4.127, "c": 8.592, "beta": 95.82}, "sites": [["Mg", "2a", 0, 0, 0], ["Ag", "4i", 0.0812, 0, 0.6608], ["Ag", "4i", 0.3182, 0, 0.1049], ["Ga", "4i", 0.213, 0, 0.3947], ["Ga", "4i", 0.3842, 0, 0.7875]], "relaxed_in": "r²SCAN", "starting_structure": "a calculated one from the Alexandria database"}, "values": {"filled_shells": {"Ag 4d": {"electrons_per_atom": 9.8, "centre_eV": -5.36, "lower_mark_eV": -6.4, "upper_mark_eV": -4.2}, "Ga 4s": {"electrons_per_atom": 1.3, "centre_eV": -6.42, "lower_mark_eV": -9.7, "upper_mark_eV": -1.4}, "Ga 4p": {"electrons_per_atom": 2.4, "centre_eV": -3.63, "lower_mark_eV": -7.9, "upper_mark_eV": -0.6}}, "states_at_the_fermi_level_per_eV_per_atom": 0.33, "mean_states_per_eV_per_atom_in_ranges_from_the_fermi_level": {"−1.5 to 0 eV": 0.31, "−0.3 to 0 eV": 0.32, "0 to 0.3 eV": 0.32, "0 to 1.5 eV": 0.31}, "shares_at_the_fermi_level_percent": {"Ga 4p": 54, "Ga 4s": 15, "Ag 4d": 9, "the rest": 22}, "states_at_the_fermi_level_per_eV_per_atom_of_its_element": {"Ag 4d": 0.067, "Ga 4s": 0.12, "Ga 4p": 0.41}}, "ground_state": {"method": "r²SCAN", "program": "our DFT code", "energy_above_hull_meV_per_atom": 76, "magnetic_order": "none"}, "notes_on_the_results": {"notes": ["Within 1.5 eV of the Fermi level the density of states, per eV and atom and averaged over about 0.1 eV, is highest (0.33) at the Fermi level. Within 1.5 eV of the Fermi level it is lowest (0.27) at +0.60 eV."]}, "run_times": {"this_property": ["Our DFT code, r²SCAN single point with density of states (9 atoms, 400 k-points, 2,592-point k-mesh for the density of states): 42 s on 16 vCPUs (AMD EPYC)."]}}